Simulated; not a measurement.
{"formula": "Ti2Cu3Al", "space_group": "P6_3/mmc", "property": "magnetic ground state among collinear orders", "method": {"name": "r²SCAN", "program": "dft", "known_error": "On metals with no moment on V to Ni or in an f shell in our tests, it told rightly whether a magnet has a net moment or is an antiferromagnet in 4 of 7, gave moments to 7 of 18 that have no magnetic order, and made weak magnets' moments several times too large. Its competing phases and elements may have used any of our builds. Put on one zero, their energies agreed within 0.13 meV per atom in nine of ten, but about one magnetic run in fifty ended in another state."}, "notes": ["The moments are spins alone, and a site's is that within a sphere whose radius is about 0.4 of its atom's shortest bond.", "The polarisation is averaged over about 0.1 eV.", "r²SCAN can give a metal moments that are too large, or that the real one lacks, and can choose the wrong order."], "caution": "Some of these results are doubtful; see the notes after them.", "structure": {"cell": {"a": 4.945, "c": 7.881}, "sites": [["Ti", "4f", "1/3", "2/3", 0.0634], ["Cu", "6h", 0.8289, 0.6578, 0.25], ["Al", "2a", 0, 0, 0]], "relaxed_in": "r²SCAN", "starting_structure": "a calculated one from the Alexandria database"}, "values": {"magnetic_order": "ferromagnetic", "kind_of_order_is_decided_in_this_method": true, "net_moment_μB_per_formula_unit": 3.09, "magnetisation_T": 0.43, "site_moments_μB": {"Ti": 1.09, "Cu": 0.07}, "spin_polarisation_at_fermi_level_percent": 4, "list_of_orders": [{"order": "parallel spins", "energy_meV_per_magnetic_atom": 0}, {"order": "spins opposed in none of the Ti–Ti pairs at 2.95 Å, 1/3 at 3.02 Å and 2/3 at 5.79 Å", "energy_meV_per_magnetic_atom": 74}, {"order": "spins opposed in none of the Ti–Ti pairs at 2.95 Å, 1/3 at 3.02 Å and all at 5.79 Å", "energy_meV_per_magnetic_atom": 75}, {"order": "spins opposed in none of the Ti–Ti pairs at 2.95 Å, half at 3.02 Å and half at 5.79 Å", "energy_meV_per_magnetic_atom": 91}, {"order": "spins opposed in all of the Ti–Ti pairs at 2.95 Å, none at 3.02 Å and none at 5.79 Å (0.8 μB on Ti)", "energy_meV_per_magnetic_atom": 117}]}, "ground_state": {"method": "r²SCAN", "program": "dft", "energy_above_hull_meV_per_atom": 0}, "notes_on_the_results": {"notes": ["By their coarse meshes of k-points, the list's energies can be several meV off.", "This is the lowest state found from 11 collinear starts. The list's distances and energies, per Ti, are from rougher runs with fewer k-points, on the structure relaxed from parallel spins. With the two compared states relaxed and with the full k-points, the best other state (spins opposed in none of the pairs at 2.95 Å, 1/3 at 3.02 Å and all at 5.79 Å) lies 74 meV per Ti higher. The list leaves out further states, from +116 up."]}}